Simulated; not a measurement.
{"formula": "RbK2Au3P2", "space_group": "R-3m", "property": "orbital make-up of the electronic states", "method": {"name": "r²SCAN+rVV10, with Löwdin's projections of the states", "program": "our DFT code", "known_error": "In our tests on 61 crystals, our DFT code and VASP agreed within 0.05 eV on a centre and 1 point on a share nine times in ten, but another choice of orbitals often changes a share by 10 to 60% of itself, and typically moves a centre by 0.1 eV, or by 0.3 for an early metal's d and 0.7 for a metal's p."}, "notes": ["Our DFT code projects the states on free atoms' orbitals, made orthogonal by Löwdin's method, and our own script averages over energy, so counts and shares are approximate.", "A shell's centre is the mean energy of the middle 80% of its filled states, over all its element's atoms, and its marks are the means around their 10% and 90% points. Its count includes its share of the bonds, so a formally empty shell has one too.", "Energies are from the valence-band top, and states are counted down to −12 eV, or −17 for Rb 4p, K 3p and P 3p. A shell may have gaps between its marks, so its centre is a mean and needn't be a level. Weight in a distant band can pull a mark far out, and the centre too.", "The shares of the highest filled and the lowest empty state are means over any states that are degenerate with them. Those within 0.3 eV can differ, since a flatter band nearby can outweigh that state.", "These states are calculated without spin–orbit coupling, which would split Au 5d and Rb 4p.", "The remaining notes are on the crystal's structure and ground state.", "The gap in r²SCAN+rVV10 is typically 20 to 30% too narrow, by our tests.", "With spin–orbit coupling a gap in r²SCAN+rVV10 is usually too narrow, so it needn't be nearer the real one than the gap without."], "caution": "Some of these results are doubtful; see the notes after them.", "values": {"filled_shells": {"Rb 4p": {"electrons_per_atom": 6.0, "centre_eV": -11.97, "lower_mark_eV": -12.0, "upper_mark_eV": -11.9}, "K 3p": {"electrons_per_atom": 6.0, "centre_eV": -14.44, "lower_mark_eV": -14.6, "upper_mark_eV": -14.3}, "Au 5d": {"electrons_per_atom": 9.7, "centre_eV": -3.86, "lower_mark_eV": -5.3, "upper_mark_eV": -2.3}, "P 3p": {"electrons_per_atom": 4.3, "centre_eV": -2.16, "lower_mark_eV": -5.4, "upper_mark_eV": -0.3}}, "shares_within_0.3_eV_of_the_valence_band_top_percent": {"P 3p": 57, "Au 5d": 27, "the rest": 16}, "shares_within_0.3_eV_of_the_conduction_band_bottom_percent": {"P 3p": 8, "Au 5d": 2, "the rest": 90}, "shares_of_the_highest_filled_state_percent": {"Au 5d": 43, "P 3p": 28, "the rest": 29}, "shares_of_the_lowest_empty_state_percent": {"P 3p": 16, "the rest": 84}}, "structure": {"cell": {"a": 6.089, "c": 19.733}, "sites": [["Rb", "3a", 0, 0, 0], ["K", "6c", 0, 0, 0.4128], ["Au", "9d", 0.5, 0, 0.5], ["P", "6c", 0, 0, 0.2498]], "relaxed_in": "r²SCAN+rVV10", "starting_structure": "a calculated one, made by putting other elements into a structure from the Materials Project or the Crystallography Open Database and relaxing it with the learned potential PET-OMat"}, "ground_state": {"method": "r²SCAN+rVV10", "program": "our DFT code", "energy_above_hull_meV_per_atom": 0, "magnetic_order": "none"}, "notes_on_the_results": {"notes": ["The highest energy at which Rb 4p holds most of the states is −11.86 eV, and the next band begins 0.35 eV above that. The highest energy at which K 3p holds most of the states is −14.26 eV, and the next band begins 2.20 eV above that.", "The rest of the states lies in shells that aren't named, such as most elements' outer s, or in no orbital, as between the atoms. At the conduction-band bottom it is so large that the named shells are a poor description. Most metals' empty p shells aren't projected on, so their neighbours' counts and shares take in part of that weight."]}, "run_times": {"this_property": ["Our DFT code, r²SCAN+rVV10 single point with density of states (8 atoms, 5×5×5 k-mesh, 11×11×11 k-mesh for the density of states): 8 s on 16 vCPUs (AMD EPYC)."]}}